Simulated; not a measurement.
{"formula": "Fe5Ni4", "space_group": "I4/mmm", "property": "Bader charges", "method": {"name": "r²SCAN, with Bader's analysis of the density", "program": "our DFT code", "known_error": "In our tests on over 100 crystals, our DFT code's and VASP's mean charges of an element differed by 0.01 e in the median, and by about 0.3 e at most, in perchlorates, where our DFT code's match a calculation with all the electrons."}, "notes": ["A Bader charge is not an oxidation state: in a salt it's usually smaller, and in an alloy it also counts how the atoms share the space.", "Our own script averages the atoms' charges, and gives any maximum of the density on a bond between two like atoms of a non-metal or metalloid to those atoms.", "Electrons between the atoms, as in an electride, count as an atom's unless the density has a maximum there.", "The remaining notes are on the crystal's structure and ground state.", "r²SCAN puts the magnetic metals Cr, Fe and Co too low in energy beside many of their compounds, so one that has been made can seem unstable, most of all where that element is among its competing phases.", "r²SCAN can give a metal moments that are too large, or that the real one lacks, and can choose the wrong order."], "structure": {"cell": {"a": 7.484, "c": 3.64}, "sites": [["Fe", "2a", 0, 0, 0], ["Fe", "8i", 0.3261, 0, 0], ["Ni", "8h", 0.3322, 0.3322, 0]], "relaxed_in": "r²SCAN", "starting_structure": "a calculated one from the Alexandria database"}, "values": {"mean_charges_e": {"Fe": 0.26, "Ni": -0.32}, "mean_basin_volumes_Å3": {"Fe": 11.0, "Ni": 11.7}}, "ground_state": {"method": "r²SCAN", "program": "our DFT code", "energy_above_hull_meV_per_atom": 43, "magnetic_order": "ferromagnetic"}, "run_times": {"this_property": ["Our DFT code, r²SCAN single point with Bader charges (9 atoms, 1,029 k-points, spin-polarised): 1.7 min on 4 vCPUs (AMD EPYC)."]}}